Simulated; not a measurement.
{"formula": "BaCoGa2", "space_group": "Cmcm", "property": "magnetic ordering temperature, exchange couplings and magnons", "method": {"name": "r²SCAN linear response, with a classical Monte Carlo", "program": "The DFT code and UppASD 6.0.2"}, "notes": ["The spins are turned slightly, with all the electrons free to relax, and the energy is mapped on E = −Σ J e·e over pairs of unit vectors, so a positive J favours parallel spins.", "The Curie–Weiss temperature is much rougher than an ordering temperature, and can have the wrong sign where couplings compete.", "A coupling's neighbours are the number of such pairs that an atom of its first site has, on average.", "The remaining notes are on the crystal's structure and ground state.", "r²SCAN puts the magnetic metals Cr, Fe and Co too low in energy beside many of their compounds, so one that has been made can seem unstable, most of all where that element is among its competing phases."], "caution": "Some of these results are doubtful; see the notes after them.", "structure": {"cell": {"a": 4.071, "b": 12.274, "c": 7.264}, "sites": [["Ba", "4c", 0, 0.0441, 0.25], ["Co", "4c", 0, 0.7659, 0.25], ["Ga", "8f", 0, 0.3144, 0.0649]], "relaxed_in": "r²SCAN", "starting_structure": "a calculated one from the Alexandria database"}, "values": {"neel_temperature_K": 169, "mean_field_temperature_K": 359, "curie_weiss_temperature_K": -201, "model_keeps_the_order": true, "magnon_bandwidth_meV": 151, "fastest_magnon_speed_km_per_s": 52, "mean_spins_with_what_they_induce_μB": {"Co": 1.67}, "chief_couplings": [{"pair": "Co–Co", "distance_Å": 4.07, "neighbours": 2, "spins": "parallel", "J_meV": 11.1}, {"pair": "Co–Co", "distance_Å": 4.18, "neighbours": 4, "spins": "opposed", "J_meV": -17.6}, {"pair": "Co–Co", "distance_Å": 6.47, "neighbours": 4, "spins": "parallel", "J_meV": -1.3}, {"pair": "Co–Co", "distance_Å": 7.12, "neighbours": 4, "spins": "opposed", "J_meV": 1.1}, {"pair": "Co–Co", "distance_Å": 7.26, "neighbours": 2, "spins": "parallel", "J_meV": 4.0}, {"pair": "Co–Co", "distance_Å": 7.47, "neighbours": 2, "spins": "opposed", "J_meV": -1.3}, {"pair": "Co–Co", "distance_Å": 8.14, "neighbours": 2, "spins": "parallel", "J_meV": -3.0}]}, "ground_state": {"method": "r²SCAN", "program": "dft", "energy_above_hull_meV_per_atom": 159, "magnetic_order": "antiferromagnetic"}, "notes_on_the_results": {"notes": ["In this calculation it is a metal.", "All of one atom's couplings add up to: Co +92.6 meV. In such a sum each counts as positive where it favours this order. The model fades them out between 12 and 24 Å, and each sum is of the faded ones, though the chief couplings are given whole. In the model, parallel spins lie 72 meV per spin above this order, with the structure held.", "Cooled in UppASD, the model ends in a spiral or canted state, 0.06 meV per spin below this order. That gain is only 0.1% of the cooled state's energy. In that state the Co–Co pairs at 4.07 Å that are parallel in this order have a mean cosine of +0.95, and the Co–Co pairs at 8.14 Å that are parallel in this order have a mean cosine of +0.81. That is so near to this order that it counts as the same.", "In one direction its order has next to no stiffness, since its layers or chains are hardly coupled or since couplings cancel, and a lone layer or chain of such spins never quite orders. So the Monte Carlo's figure is only an estimate: the temperature at which the order spreads across the finite sample that was simulated, or across one of its layers. Whether and where the real crystal orders would depend on its anisotropy and on quantum fluctuations, which are left out.", "The magnons are from linear spin-wave theory without anisotropy. The long waves' speed in the slowest direction couldn't be settled. The higher magnons would be broadened by the electrons' spin flips.", "The response is on a k-mesh of 576 points, with a smearing of 0.1 eV.", "A metal's distant couplings converge slowly. In our test on 142 metals of up to 16 atoms, by the force theorem, a k-mesh 1.5 times as fine, with the couplings faded out by 36 Å, changed the mean-field temperature by a median 1%. It changed those stiffnesses and magnon speeds that we would give as values by a median 3%, and one in ten by over 14%, and it reversed the order's stability against small turns in 9 of the metals.", "The remaining notes are on the crystal's structure and ground state.", "Only some starts reach its moments, and DFT often gives such a metal moments that the real one lacks, so this one's may not be real."]}, "run_times": {"this_property": ["r²SCAN single point (8 atoms, 96 k-points, spin-polarised, light settings): 17 s on 4 vCPUs (Intel Xeon).", "r²SCAN single point with exchange couplings (8 atoms, 576 k-points, spin-polarised): 14 min on 16 vCPUs (Intel Xeon).", "UppASD, classical Heisenberg Monte Carlo temperature scan with the model's ground state and spin waves (2 spins and 622 couplings per cell, supercells of some thousands of spins): 67 min on 2 vCPUs (AMD EPYC).", "UppASD, classical Heisenberg Monte Carlo temperature scan with the model's ground state and spin waves, repeated with runs 16 times as long (2 spins and 622 couplings per cell, supercells of some thousands of spins): 77 min on 16 vCPUs (Intel Xeon).", "Together these used 27 vCPU-hours."]}}